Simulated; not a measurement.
{"formula": "Gd0.75Bi0.25VO4", "space_group": "I4_1/amd", "property": "random alloy", "of": {"alloy": "Gd1-xBixVO4", "x": 0.25}, "method": {"name": "r²SCAN on a special quasirandom cell of 96 atoms, at 0 K and without the entropy of mixing; the gap is HSE06's without spin–orbit coupling, from that cell's highest filled level to its lowest empty one", "program": "The DFT code, and icet 4.0 for the arrangement", "known_error": "In our tests on 35 oxides of early transition metals to which it gave over 4 eV, HSE06's gap was always wider than the measured one, mostly an edge of absorption, by 1.0 eV on average."}, "notes": ["The gap is that of one small arrangement, whose outermost levels may lie on a few atoms, so it can differ in a larger cell.", "In our tests two codes' mixing energies differed by up to 1.3 meV per atom, which here would be 0.04 eV in the interaction parameter.", "r²SCAN can choose the wrong magnetic order for an end member, or give one to a crystal that really has none.", "Spin–orbit coupling is left out, which may narrow the gap.", "The cell holds only 4 Bi atoms, so it is a rough stand-in for a random alloy.", "The distances are means over each shared site's 8 nearest atoms."], "structure": {"origin_choice": 2, "cell": {"a": 7.237, "c": 6.365}, "sites": [[{"Gd": 0.75, "Bi": 0.25}, "4a", 0, 0.75, 0.125], ["V", "4b", 0, 0.25, 0.375], ["O", "16h", 0, 0.068, 0.2038]], "relaxed_in": "r²SCAN", "starting_structure": "one between the relaxed GdVO4 and BiVO4, both begun in the structure of GdVO4, which is a measured one from the Crystallography Open Database"}, "values": {"band_gap_eV": 4.18, "mixing_energy_meV_per_atom": 0.9, "interaction_parameter_eV_per_shared_site": 0.03, "formation_energy_eV_per_atom": -2.966, "net_spin_moment_μB_per_atom": 0.0, "mean_sizes_of_spin_moments_in_atomic_spheres_μB": {"Gd": 6.88}, "density_g_per_cm3": 5.68, "volume_Å3_per_atom": 13.89, "volume_above_vegards_law_percent": 0.0, "mean_nearest_neighbour_distances_Å": {"Gd–O": 2.41, "Bi–O": 2.44}}, "ground_state": {"method": "r²SCAN", "program": "dft", "energy_above_hull_meV_per_atom": 1}, "notes_on_the_results": {"notes": ["The cell's spins were started in the antiferromagnetic order that was found for GdVO4. No other start was tried, so a lower state may exist, and a real alloy's spins may be disordered. The mixing energy is taken from each end member's own lowest state, which for BiVO4 has no moments.", "The structure is the supercell's average, in GdVO4's symmetry, and the atoms lie up to 0.04 Å from its sites. A learned potential took the relaxation's first steps, and DFT finished it.", "The formation energy is relative to rhombohedral Bi, ferromagnetic hcp Gd, bcc V and O₂ molecules."]}, "run_times": {"this_property": ["r²SCAN single point, 10 runs (spin-polarised): from 5 s (12 atoms, 4×4×4 k-mesh) to 24 s (12 atoms, 6×6×6 k-mesh) on 4 vCPUs, summing to 2.2 min.", "r²SCAN relaxation, 2 runs (12 atoms, spin-polarised, 6 steps): 19 s (4×4×4 k-mesh) and 19 s (32 k-points) on 4 vCPUs (Intel Xeon).", "r²SCAN single point with band energies (12 atoms, 6×6×6 k-mesh, bands at 60 k-points, spin-polarised): 14 s on 16 vCPUs (AMD EPYC).", "r²SCAN single point with band energies (12 atoms, 6×6×6 k-mesh, bands at 4 k-points, spin-polarised): 25 s on 4 vCPUs (Intel Xeon 6975P-C).", "The learned potential PET-OMat, first guess at the structure, which DFT may not use (12 atoms): 9 s on 4 vCPUs (AMD EPYC).", "r²SCAN single point, 3 runs (12 atoms): from 9 s (6×6×6 k-mesh) to 12 s (4×4×4 k-mesh, spin-polarised) on 4 vCPUs (Intel Xeon), summing to 32 s.", "r²SCAN single point (96 atoms, 3×3×3 k-mesh, spin-polarised): 2.4 min on 16 vCPUs (AMD EPYC).", "r²SCAN relaxation, 3 runs (12 atoms): from 7 s (32 k-points, 2 steps) to 17 s (45 k-points, 6 steps) on 4 vCPUs (Intel Xeon), summing to 36 s.", "r²SCAN relaxation (96 atoms, 8 k-points, spin-polarised, 5 steps): 90 s on 16 vCPUs (AMD EPYC).", "r²SCAN single point with band energies, 3 runs (12 atoms, 4×4×4 k-mesh): from 8 s (bands at 17 k-points) to 18 s (bands at 32 k-points) on 4 vCPUs (Intel Xeon), summing to 39 s.", "r²SCAN single point with band energies, 2 runs (96 atoms, 3×3×3 k-mesh, spin-polarised): 7.1 min (bands at 25 k-points) and 10 min (bands at 37 k-points) on 16 vCPUs (Intel Xeon).", "The learned potential PET-OMat, relaxations of the shaken end members, with the choice of their supercell (96 atoms): 41 s on 4 vCPUs (AMD EPYC).", "icet and the learned potential PET-OMat, search for a special quasirandom structure, and its relaxation to start DFT from (96 atoms): 29 s on 4 vCPUs (AMD EPYC).", "HSE06 single point with band energies (96 atoms, 8 k-points, bands at 1 k-point, spin-polarised): 9.4 min on 32 vCPUs (Intel Xeon).", "Together these used 11 vCPU-hours.", "Its runs, timed or not, include those on its pure end members."]}}